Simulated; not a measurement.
{"subject": "A step of wet etching: the Si–N bond of Si(OH)₃–NH₂, attacked in water by water, helped by NH₄⁺, with 3 further water molecules", "context": "The cluster is a free molecule that stands for one site of silicon nitride, with no lattice to hold it. The etchant is met in ammonium salts. Clusters and etchants are crossed systematically, so this needn't be a workable etch, and one step's rate isn't a film's etch rate.", "cluster_smiles": "O[Si:1](O)(O)[NH2:2]", "etchant_smiles": "[OH2:3].[NH4+]", "numbered_atoms": "1 is the centre, 2 leaves it, and 3 or an atom like it attacks. Protons on N, O, S and halogens are free to move, so the names are of the starting forms.", "total_charge": 1, "method": {"search": "A learned potential (OrbMol-v2), with a correction for the solvent that we fitted to DFT, searched at random for the complexes, intermediates and saddles, with protons passing directly or by way of the other molecules. It kept only paths on which the named etchant breaks the named bond, though a water may bind the centre too, and which leave the cluster's other bonds whole. So an attack by another of the molecules, on another bond or on a capping group may be faster. Most of that search ran on a quicker network that we taught to copy the potential, which then refined the lowest. All structures are closed shells, so no path by way of radicals, or of the solid's own electrons and holes, was searched.", "structures_and_vibrations": "B3LYP-D4 in PySCF, in a C-PCM continuum of water with SMD's radii (but at least 2 Å for metals), then converged the lowest candidates, followed each saddle downhill to both its ends by relaxations in short steps, and gave the vibrations, by differences of its forces. Its basis is def2-SVP on H to F, and def2-TZVP on heavier atoms without the main groups' f functions, with diffuse functions on N, chalcogens and halogens. Every structure, vibration and energy here is from DFT or beyond. ", "energies": "Final energies are single points by PySCF, in the def2-TZVPD basis with density fitting, in SMD's continuum of water at 25 °C, with SMD18's radii for Br and I and at least 2 Å for each metal. Elements past Kr have def2's scalar-relativistic core potentials, and there is no other relativity, no spin–orbit coupling and no counterpoise correction. The second continuum is C-PCM, with 1.2 times the van der Waals radii (1.32 Å for H, and at least 2.4 Å for metals) and no surface tensions. The values in a vacuum are on the same structures. There most ions with two or more negative charges don't bind their last electrons, which only the basis holds in. CCSD(T) is a composite estimate of its basis limit in a vacuum, with ωB97M-V's solvation energy added: Hartree–Fock in quadruple zeta, MP2's correlation extrapolated from triple and quadruple zeta (both by PySCF), and Psi4's DLPNO-CCSD(T) less its local MP2 in triple zeta, with its normal cut-offs, but for a tight one on pairs and looser ones on triples. The bases are jun-cc-pV(n+d)Z for H, B to F and Al to Cl, cc-pwCVnZ for the d block, and aug-cc-pwCVnZ less its highest diffuse shell for the heavier p block, with core potentials from Cu on. The d block's outer cores and the heavier p block's d shells are correlated, and other cores are frozen. On 14 small reactions of ours, the local approximation was 0.014 eV (0.6% of their mean size) from canonical CCSD(T) on average, and at most 0.04 eV (3%), and bound every complex a little too weakly.", "charges_and_bond_orders": "Charges, Wiberg's bond orders (both in intrinsic atomic orbitals) and frontier levels are ωB97M-V's in SMD. Atoms are numbered by their lines in that point's own structure, and angles are in degrees.", "free_energies": "A free energy adds to each method's energy the zero-point and thermal terms of a rigid rotor and harmonic oscillator, with Grimme's free-rotor entropy for soft modes, at 1 mol/L. Each state is the lowest arrangement that was found for it, with no symmetry number or entropy of conformers, so values are for one bond. Changes of conformer and of hydrogen bonds, the moves of protons away from an intermediate's centre or within the reactants' and products' complexes, and a metal's uptake of water are all taken to be fast.", "barriers_and_rates": "The barrier is the largest rise in free energy along the path, from the separate reactants, their complex, or any intermediate that is reached before that rise's top. B3LYP-D4, with estimated thermal terms, judges which minima off the path are so reached. But where such a minimum seemed deep enough to raise the barrier, and its way in lay within about 30 kJ/mol of that top, ωB97M-V at 25 °C settles it for all methods. Every method's barrier is along the path that is lowest by ωB97M-V, which needn't be its own lowest. Rates are Eyring's, with no tunnelling or recrossing. The continuum is that of pure water at 25 °C at every temperature, which is a rough stand-in for a hot or concentrated bath, and its own entropy is counted in the energy. Bringing molecules together costs a gas's entropy here, so a barrier from the separate reactants probably grows too fast with temperature, by roughly 15 kJ/mol in 100 K, and these rates give no reliable activation energy."}, "known_errors": "These calculations missed their check against measurements, in every method. On 31 measured rates of molecules in water, ωB97M-V's barriers are 13 kJ/mol (17%) off on average, which is over a hundredfold in rate. It orders 49 of 53 clearly different pairs of molecules' rates rightly, but its differences are about as far off as the measured ones are large. Against 19 etch rates of Si, Ge and their compounds, each taken as one site's barrier, it's 27 kJ/mol (30%) off, and orders only 16 of 21 clear pairs rightly, so it doesn't predict selectivities. Its 22 activation energies are 30 kJ/mol (51%) too low on average. No molecule tested an oxidation, fluoride's attack on Si, or any bond of Si or Ge but Si–O, and nothing tested HfO₂, ZrO₂, a low-k film or any III–V compound but AlN. For Si–N bonds, ωB97M-V's barriers are 38 kJ/mol (40%) too low on average against six etch rates of silicon nitride, and they wrongly make it faster than silica in dilute HF. Water's own path also runs in such a bath, so a barrier above water's doesn't mean that this etchant slows the step. In our own tests, three new searches in place of the one, with an earlier and less thorough way of following them up, moved 102 barriers by 4 kJ/mol (6%) on average, 13 of them by over 10, and by at most 26. Converging and vibrating the structures again in a triple-zeta basis on every atom moved 21 smaller cases' barriers by 1.2 kJ/mol (1.4%) on average, and by at most 4. The forces leave out the grid's response. Adding it, on a finer grid, moved 34 structures' free energies by 0.3 kJ/mol on average (0.4% of a typical barrier), and by at most 3.", "separate_reactants": {"about": "The zero of every level is the cluster alone at 1 mol/L, and the etchant together with its waters at 1 mol/L, each in the continuum. The etchant's waters are arranged as in a further search, for forms with fewer hydrogen bonds, whose softer vibrations lower the free energy. ", "cluster": {"centre": "Si2", "centre's_charge": 1.91, "centre's_neighbours": [{"atoms": "Si2–N1", "group": "NH₂, which leaves", "length_ang": 1.694, "bond_order": 0.83, "charge": -1.07, "hydrogen_bonds_accepted": 0}, {"atoms": "Si2–O3", "group": "OH", "length_ang": 1.649, "bond_order": 0.73, "charge": -0.92, "hydrogen_bonds_accepted": 0, "angle_from_the_leaving_atom": 118}, {"atoms": "Si2–O4", "group": "OH", "length_ang": 1.646, "bond_order": 0.74, "charge": -0.92, "hydrogen_bonds_accepted": 0, "angle_from_the_leaving_atom": 104}, {"atoms": "Si2–O5", "group": "OH", "length_ang": 1.644, "bond_order": 0.73, "charge": -0.92, "hydrogen_bonds_accepted": 0, "angle_from_the_leaving_atom": 111}], "highest_filled_eV": -10.012, "lowest_empty_eV": 0.642}, "etchant_with_its_waters": {"molecules": "NH₄⁺ + 4 H₂O", "highest_filled_eV": -11.827, "imaginary_modes_counted_as_real_per_cm": ["42i", "26i", "24i"]}}, "mechanism": "associative: the centre takes a new group, and the bond breaks afterwards", "lowest_path_found": [{"point": "the reactants' complex", "molecules": "SiH₅NO₃ + NH₄⁺ + 4 H₂O", "free_energy_at_25_C_kJ_per_mol": {"ωB97M-V": 33.8, "PBE0-D3(BJ)": 19.3, "r²SCAN-D4": 13.4, "LC-ωPBE-D3(BJ)": 34.5, "CCSD(T)": 38.0, "ωB97M-V in C-PCM": 34.1}, "energy_without_thermal_terms_by_ωB97M-V_kJ_per_mol": -66.8, "centre": "Si2", "centre's_charge": 1.89, "centre's_neighbours": [{"atoms": "Si2–N5", "group": "NH₃, which leaves", "length_ang": 1.855, "bond_order": 0.49, "charge": -0.81, "hydrogen_bonds_accepted": 0}, {"atoms": "Si2–O1", "group": "OH", "length_ang": 1.63, "bond_order": 0.77, "charge": -0.94, "hydrogen_bonds_accepted": 0, "angle_from_the_leaving_atom": 103}, {"atoms": "Si2–O3", "group": "OH", "length_ang": 1.64, "bond_order": 0.74, "charge": -0.91, "hydrogen_bonds_accepted": 0, "angle_from_the_leaving_atom": 104}, {"atoms": "Si2–O4", "group": "O", "length_ang": 1.57, "bond_order": 1.03, "charge": -1.09, "hydrogen_bonds_accepted": 2, "angle_from_the_leaving_atom": 107}]}, {"point": "saddle 1", "what": "Between the two ends of its descents, Si2–O6 forms and H13 moves from N7 to O4.", "unstable_mode_per_cm": "786i", "that_mode_mostly_changes": ["O4–H13", "N7–H13"], "free_energy_at_25_C_kJ_per_mol": {"ωB97M-V": 46.2, "PBE0-D3(BJ)": 37.1, "r²SCAN-D4": 23.3, "LC-ωPBE-D3(BJ)": 44.9, "CCSD(T)": 54.7, "ωB97M-V in C-PCM": 48.6}, "energy_without_thermal_terms_by_ωB97M-V_kJ_per_mol": -42.1, "centre": "Si2", "centre's_charge": 1.85, "centre's_neighbours": [{"atoms": "Si2–N5", "group": "NH₃, which leaves", "length_ang": 1.932, "bond_order": 0.44, "charge": -0.77, "hydrogen_bonds_accepted": 0}, {"atoms": "Si2–O1", "group": "OH", "length_ang": 1.663, "bond_order": 0.72, "charge": -0.92, "hydrogen_bonds_accepted": 0, "angle_from_the_leaving_atom": 88}, {"atoms": "Si2–O3", "group": "OH", "length_ang": 1.656, "bond_order": 0.73, "charge": -0.93, "hydrogen_bonds_accepted": 0, "angle_from_the_leaving_atom": 89}, {"atoms": "Si2–O4", "group": "O", "length_ang": 1.614, "bond_order": 0.83, "charge": -1.02, "hydrogen_bonds_accepted": 2, "angle_from_the_leaving_atom": 94}, {"atoms": "Si2–O6", "group": "OH₂", "length_ang": 2.004, "bond_order": 0.35, "charge": -0.72, "hydrogen_bonds_accepted": 0, "angle_from_the_leaving_atom": 173}], "other_changing_bonds": [{"atoms": "O4–H13", "length_ang": 1.239, "bond_order": 0.39}, {"atoms": "N7–H13", "length_ang": 1.26, "bond_order": 0.46}]}, {"point": "intermediate 1", "what": "an adduct", "molecules": "SiH₈NO₄⁺ + NH₃ + 3 H₂O", "free_energy_at_25_C_kJ_per_mol": {"ωB97M-V": 38.4, "PBE0-D3(BJ)": 33.3, "r²SCAN-D4": 20.6, "LC-ωPBE-D3(BJ)": 40.2, "CCSD(T)": 44.7, "ωB97M-V in C-PCM": 41.0}, "energy_without_thermal_terms_by_ωB97M-V_kJ_per_mol": -60.5, "centre": "Si2", "centre's_charge": 1.87, "centre's_neighbours": [{"atoms": "Si2–N5", "group": "NH₃, which leaves", "length_ang": 1.925, "bond_order": 0.45, "charge": -0.77, "hydrogen_bonds_accepted": 0}, {"atoms": "Si2–O1", "group": "OH", "length_ang": 1.658, "bond_order": 0.72, "charge": -0.92, "hydrogen_bonds_accepted": 0, "angle_from_the_leaving_atom": 88}, {"atoms": "Si2–O3", "group": "OH", "length_ang": 1.659, "bond_order": 0.72, "charge": -0.92, "hydrogen_bonds_accepted": 0, "angle_from_the_leaving_atom": 88}, {"atoms": "Si2–O4", "group": "OH", "length_ang": 1.649, "bond_order": 0.75, "charge": -0.93, "hydrogen_bonds_accepted": 0, "angle_from_the_leaving_atom": 89}, {"atoms": "Si2–O6", "group": "OH₂", "length_ang": 1.891, "bond_order": 0.43, "charge": -0.72, "hydrogen_bonds_accepted": 0, "angle_from_the_leaving_atom": 177}]}, {"point": "saddle 2", "what": "Between the two ends of its descents, H16 moves from O6 to O8 and H22 moves from O8 to N7.", "unstable_mode_per_cm": "1017i", "that_mode_mostly_changes": ["O8–H22", "N7–H22"], "free_energy_at_25_C_kJ_per_mol": {"ωB97M-V": 40.0, "PBE0-D3(BJ)": 28.1, "r²SCAN-D4": 10.9, "LC-ωPBE-D3(BJ)": 36.5, "CCSD(T)": 49.4, "ωB97M-V in C-PCM": 40.8}, "energy_without_thermal_terms_by_ωB97M-V_kJ_per_mol": -48.0, "centre": "Si2", "centre's_charge": 1.87, "centre's_neighbours": [{"atoms": "Si2–N5", "group": "NH₃, which leaves", "length_ang": 1.939, "bond_order": 0.44, "charge": -0.77, "hydrogen_bonds_accepted": 0}, {"atoms": "Si2–O1", "group": "OH", "length_ang": 1.664, "bond_order": 0.71, "charge": -0.92, "hydrogen_bonds_accepted": 0, "angle_from_the_leaving_atom": 87}, {"atoms": "Si2–O3", "group": "OH", "length_ang": 1.664, "bond_order": 0.71, "charge": -0.92, "hydrogen_bonds_accepted": 0, "angle_from_the_leaving_atom": 87}, {"atoms": "Si2–O4", "group": "OH", "length_ang": 1.655, "bond_order": 0.74, "charge": -0.94, "hydrogen_bonds_accepted": 0, "angle_from_the_leaving_atom": 88}, {"atoms": "Si2–O6", "group": "OH₂", "length_ang": 1.845, "bond_order": 0.47, "charge": -0.76, "hydrogen_bonds_accepted": 0, "angle_from_the_leaving_atom": 177}], "other_changing_bonds": [{"atoms": "O6–H16", "length_ang": 1.098, "bond_order": 0.54}, {"atoms": "N7–H22", "length_ang": 1.278, "bond_order": 0.45}, {"atoms": "O8–H16", "length_ang": 1.362, "bond_order": 0.3}, {"atoms": "O8–H22", "length_ang": 1.227, "bond_order": 0.42}]}, {"point": "intermediate 2", "what": "an adduct", "molecules": "SiH₇NO₄ + NH₄⁺ + 3 H₂O", "free_energy_at_25_C_kJ_per_mol": {"ωB97M-V": 5.5, "PBE0-D3(BJ)": 1.3, "r²SCAN-D4": -9.7, "LC-ωPBE-D3(BJ)": 6.1, "CCSD(T)": 10.0, "ωB97M-V in C-PCM": 7.4}, "energy_without_thermal_terms_by_ωB97M-V_kJ_per_mol": -101.7, "centre": "Si2", "centre's_charge": 1.86, "centre's_neighbours": [{"atoms": "Si2–N5", "group": "NH₃, which leaves", "length_ang": 1.982, "bond_order": 0.41, "charge": -0.76, "hydrogen_bonds_accepted": 0}, {"atoms": "Si2–O1", "group": "OH", "length_ang": 1.675, "bond_order": 0.69, "charge": -0.93, "hydrogen_bonds_accepted": 0, "angle_from_the_leaving_atom": 85}, {"atoms": "Si2–O3", "group": "OH", "length_ang": 1.677, "bond_order": 0.7, "charge": -0.92, "hydrogen_bonds_accepted": 0, "angle_from_the_leaving_atom": 85}, {"atoms": "Si2–O4", "group": "OH", "length_ang": 1.677, "bond_order": 0.69, "charge": -0.91, "hydrogen_bonds_accepted": 1, "angle_from_the_leaving_atom": 85}, {"atoms": "Si2–O6", "group": "OH", "length_ang": 1.752, "bond_order": 0.59, "charge": -0.9, "hydrogen_bonds_accepted": 1, "angle_from_the_leaving_atom": 177}]}, {"point": "saddle 3", "what": "Between the two ends of its descents, Si2–N5 breaks.", "unstable_mode_per_cm": "180i", "that_mode_mostly_changes": ["Si2–N5"], "free_energy_at_25_C_kJ_per_mol": {"ωB97M-V": 18.0, "PBE0-D3(BJ)": 15.4, "r²SCAN-D4": 5.1, "LC-ωPBE-D3(BJ)": 23.1, "CCSD(T)": 24.0, "ωB97M-V in C-PCM": 14.1}, "energy_without_thermal_terms_by_ωB97M-V_kJ_per_mol": -78.2, "centre": "Si2", "centre's_charge": 1.89, "centre's_neighbours": [{"atoms": "Si2–N5", "group": "NH₃, which leaves", "length_ang": 2.409, "bond_order": 0.23, "charge": -0.81, "hydrogen_bonds_accepted": 0}, {"atoms": "Si2–O1", "group": "OH", "length_ang": 1.692, "bond_order": 0.63, "charge": -0.9, "hydrogen_bonds_accepted": 1, "angle_from_the_leaving_atom": 178}, {"atoms": "Si2–O3", "group": "OH", "length_ang": 1.636, "bond_order": 0.76, "charge": -0.94, "hydrogen_bonds_accepted": 0, "angle_from_the_leaving_atom": 84}, {"atoms": "Si2–O4", "group": "OH", "length_ang": 1.669, "bond_order": 0.69, "charge": -0.88, "hydrogen_bonds_accepted": 1, "angle_from_the_leaving_atom": 83}, {"atoms": "Si2–O8", "group": "OH", "length_ang": 1.653, "bond_order": 0.74, "charge": -0.91, "hydrogen_bonds_accepted": 0, "angle_from_the_leaving_atom": 83}]}, {"point": "the products' complex", "molecules": "SiH₃O₄⁻ + 2 NH₄⁺ + 3 H₂O", "free_energy_at_25_C_kJ_per_mol": {"ωB97M-V": -17.7, "PBE0-D3(BJ)": -29.8, "r²SCAN-D4": -42.6, "LC-ωPBE-D3(BJ)": -18.3, "CCSD(T)": -12.1, "ωB97M-V in C-PCM": -19.7}, "energy_without_thermal_terms_by_ωB97M-V_kJ_per_mol": -113.8, "centre": "Si2", "centre's_charge": 1.9, "centre's_neighbours": [{"atoms": "Si2–N5", "group": "NH₄, which leaves", "length_ang": 3.726, "bond_order": 0, "charge": -0.63, "hydrogen_bonds_accepted": 0}, {"atoms": "Si2–O1", "group": "OH", "length_ang": 1.656, "bond_order": 0.72, "charge": -0.95, "hydrogen_bonds_accepted": 0}, {"atoms": "Si2–O3", "group": "OH", "length_ang": 1.654, "bond_order": 0.72, "charge": -0.95, "hydrogen_bonds_accepted": 0}, {"atoms": "Si2–O4", "group": "O", "length_ang": 1.6, "bond_order": 0.87, "charge": -1.04, "hydrogen_bonds_accepted": 3}, {"atoms": "Si2–O8", "group": "OH", "length_ang": 1.649, "bond_order": 0.72, "charge": -0.93, "hydrogen_bonds_accepted": 0}]}], "barrier": {"at_25_C_kJ_per_mol": {"ωB97M-V": 46.2, "PBE0-D3(BJ)": 37.1, "r²SCAN-D4": 23.3, "LC-ωPBE-D3(BJ)": 44.9, "CCSD(T)": 54.7, "ωB97M-V in C-PCM": 48.6}, "range_over_the_methods_kJ_per_mol": 31.4, "that_range_as_percent_of_ωB97M-V's_barrier": 68, "by_ωB97M-V_it_runs": "from the separate reactants to saddle 1", "its_parts_by_ωB97M-V_kJ_per_mol": {"energy_in_a_vacuum": -58.7, "the_continuum": 16.6, "zero_point_energy": 20.1, "thermal_enthalpy": -13.5, "minus_T_times_entropy": 81.7}, "the_same_rise_by_the_structures'_B3LYP-D4_kJ_per_mol": 45.5}, "rates": [{"celsius": 25, "barrier_by_ωB97M-V_kJ_per_mol": 46.2, "log10_of_the_rate_per_second_with_1_mol_per_L_of_etchant": {"ωB97M-V": 4.7, "PBE0-D3(BJ)": 6.3, "r²SCAN-D4": 8.7, "LC-ωPBE-D3(BJ)": 4.9, "CCSD(T)": 3.2, "ωB97M-V in C-PCM": 4.3}, "log10_of_the_dilute_rate_constant_from_the_separate_reactants_by_ωB97M-V_L_per_mol_s": 4.7}, {"celsius": 80, "barrier_by_ωB97M-V_kJ_per_mol": 60.7, "log10_of_the_rate_per_second_with_1_mol_per_L_of_etchant": {"ωB97M-V": 3.9, "PBE0-D3(BJ)": 5.2, "r²SCAN-D4": 7.3, "LC-ωPBE-D3(BJ)": 4.1, "CCSD(T)": 2.6, "ωB97M-V in C-PCM": 3.5}}], "another_path": {"mechanism": "associative: the centre takes a new group, and the bond breaks afterwards", "points": ["the reactants' complex", {"point": "saddle 4", "what": "Between the two ends of its descents, Si2–O6 forms.", "unstable_mode_per_cm": "116i", "that_mode_mostly_changes": ["Si2–O6"], "free_energy_at_25_C_kJ_per_mol": {"ωB97M-V": 55.5, "PBE0-D3(BJ)": 49.1, "r²SCAN-D4": 37.5, "LC-ωPBE-D3(BJ)": 56.5, "CCSD(T)": 63.2, "ωB97M-V in C-PCM": 61.4}, "energy_without_thermal_terms_by_ωB97M-V_kJ_per_mol": -43.1, "centre": "Si2", "centre's_charge": 1.84, "centre's_neighbours": [{"atoms": "Si2–N5", "group": "NH₃, which leaves", "length_ang": 1.908, "bond_order": 0.46, "charge": -0.77, "hydrogen_bonds_accepted": 0}, {"atoms": "Si2–O1", "group": "OH", "length_ang": 1.657, "bond_order": 0.72, "charge": -0.92, "hydrogen_bonds_accepted": 0, "angle_from_the_leaving_atom": 91}, {"atoms": "Si2–O3", "group": "OH", "length_ang": 1.658, "bond_order": 0.72, "charge": -0.92, "hydrogen_bonds_accepted": 0, "angle_from_the_leaving_atom": 91}, {"atoms": "Si2–O4", "group": "O", "length_ang": 1.585, "bond_order": 0.95, "charge": -1.08, "hydrogen_bonds_accepted": 2, "angle_from_the_leaving_atom": 99}, {"atoms": "Si2–O6", "group": "OH₂", "length_ang": 2.237, "bond_order": 0.24, "charge": -0.75, "hydrogen_bonds_accepted": 0, "angle_from_the_leaving_atom": 170}]}, {"point": "intermediate 3", "what": "an adduct", "molecules": "SiH₇NO₄ + NH₄⁺ + 3 H₂O", "free_energy_at_25_C_kJ_per_mol": {"ωB97M-V": 52.9, "PBE0-D3(BJ)": 45.0, "r²SCAN-D4": 33.0, "LC-ωPBE-D3(BJ)": 52.4, "CCSD(T)": 60.4, "ωB97M-V in C-PCM": 59.4}, "energy_without_thermal_terms_by_ωB97M-V_kJ_per_mol": -45.1, "centre": "Si2", "centre's_charge": 1.83, "centre's_neighbours": [{"atoms": "Si2–N5", "group": "NH₃, which leaves", "length_ang": 1.936, "bond_order": 0.43, "charge": -0.77, "hydrogen_bonds_accepted": 0}, {"atoms": "Si2–O1", "group": "OH", "length_ang": 1.666, "bond_order": 0.71, "charge": -0.92, "hydrogen_bonds_accepted": 0, "angle_from_the_leaving_atom": 89}, {"atoms": "Si2–O3", "group": "OH", "length_ang": 1.667, "bond_order": 0.7, "charge": -0.93, "hydrogen_bonds_accepted": 0, "angle_from_the_leaving_atom": 89}, {"atoms": "Si2–O4", "group": "O", "length_ang": 1.595, "bond_order": 0.92, "charge": -1.09, "hydrogen_bonds_accepted": 2, "angle_from_the_leaving_atom": 96}, {"atoms": "Si2–O6", "group": "OH₂", "length_ang": 2.046, "bond_order": 0.33, "charge": -0.73, "hydrogen_bonds_accepted": 0, "angle_from_the_leaving_atom": 171}]}, {"point": "saddle 5", "what": "Between the two ends of its descents, H13 moves from N7 to O4.", "unstable_mode_per_cm": "774i", "that_mode_mostly_changes": ["O4–H13", "N7–H13"], "free_energy_at_25_C_kJ_per_mol": {"ωB97M-V": 43.6, "PBE0-D3(BJ)": 34.0, "r²SCAN-D4": 19.8, "LC-ωPBE-D3(BJ)": 40.7, "CCSD(T)": 52.1, "ωB97M-V in C-PCM": 47.7}, "energy_without_thermal_terms_by_ωB97M-V_kJ_per_mol": -41.4, "note": "By ωB97M-V, with the thermal terms, it lies under a neighbouring minimum, and so is no barrier from that side.", "centre": "Si2", "centre's_charge": 1.85, "centre's_neighbours": [{"atoms": "Si2–N5", "group": "NH₃, which leaves", "length_ang": 1.939, "bond_order": 0.44, "charge": -0.77, "hydrogen_bonds_accepted": 0}, {"atoms": "Si2–O1", "group": "OH", "length_ang": 1.665, "bond_order": 0.71, "charge": -0.92, "hydrogen_bonds_accepted": 0, "angle_from_the_leaving_atom": 88}, {"atoms": "Si2–O3", "group": "OH", "length_ang": 1.668, "bond_order": 0.71, "charge": -0.92, "hydrogen_bonds_accepted": 0, "angle_from_the_leaving_atom": 88}, {"atoms": "Si2–O4", "group": "O", "length_ang": 1.613, "bond_order": 0.83, "charge": -1.02, "hydrogen_bonds_accepted": 2, "angle_from_the_leaving_atom": 94}, {"atoms": "Si2–O6", "group": "OH₂", "length_ang": 1.944, "bond_order": 0.39, "charge": -0.72, "hydrogen_bonds_accepted": 0, "angle_from_the_leaving_atom": 175}], "other_changing_bonds": [{"atoms": "O4–H13", "length_ang": 1.241, "bond_order": 0.39}, {"atoms": "N7–H13", "length_ang": 1.258, "bond_order": 0.47}], "other_imaginary_modes_counted_as_real_per_cm": ["111i"]}, "intermediate 1", "saddle 2", "intermediate 2", "saddle 3", "the products' complex"], "barrier_at_25_C_kJ_per_mol": {"ωB97M-V": 55.5, "PBE0-D3(BJ)": 49.1, "r²SCAN-D4": 37.5, "LC-ωPBE-D3(BJ)": 56.5, "CCSD(T)": 63.2, "ωB97M-V in C-PCM": 61.4}}, "net_reaction": {"about": "That bond's reaction with the neutral reagent, between separate molecules in the continuum with no explicit water, each at 1 mol/L but for water, which is pure. Against eight measured equilibria, ωB97M-V's net reactions are 28 kJ/mol (109%) too favourable for the four in which HF replaces a borate's OH, and 6 (47%) off on average for the rest.", "smiles": "N[Si](O)(O)O + O >> N + O[Si](O)(O)O", "free_energy_at_25_C_kJ_per_mol": {"ωB97M-V": -44.4, "PBE0-D3(BJ)": -42.2, "r²SCAN-D4": -47.3, "LC-ωPBE-D3(BJ)": -41.1, "CCSD(T)": -44.9, "ωB97M-V in C-PCM": -50.0}, "energy_without_thermal_terms_by_ωB97M-V_kJ_per_mol": -36.4}, "other_saddles_or_held_points": {"about": "These are the structures' own B3LYP-D4 energies, with no thermal terms, above the reactants' complex. None is on the paths above.", "list": [{"between": ["the reactants' complex", "intermediate 2"], "is_a_saddle": true, "energy_kJ_per_mol": 59.4, "changing_bonds_ang": ["Si–O 2.36"]}]}, "starts_in_the_search": 10385, "doubts": ["Some of these results are doubtful; see the notes after them."], "series": ["Si–NH₂, with NH₂ or OH on the centre, in which what changes is the number of OH groups on the centre", "Si(OH)₃ bound to N, in which what changes is the group that leaves", "M(OH)₃–NH₂, in which what changes is the element M", "Si(OH)₃–NH₂ with each etchant"], "structures_ang": {"the separate cluster": ["N -0.417 1.092 0.897", "Si 0.075 -0.104 -0.197", "O 1.586 -0.743 -0.027", "O -1.065 -1.280 -0.042", "O 0.206 0.508 -1.717", "H -0.840 0.843 1.788", "H 0.068 1.985 0.951", "H 1.810 -1.150 0.822", "H -0.874 -2.156 -0.409", "H -0.549 1.004 -2.066"], "the reactants' complex": ["O 2.610 0.414 -0.498", "Si 1.693 -0.869 -0.910", "O 2.695 -1.779 -1.835", "O 0.840 -1.586 0.196", "N 0.488 -0.150 -2.124", "O -1.007 1.791 -0.644", "N 0.043 -0.052 2.284", "O 1.186 2.239 0.906", "O -2.502 0.164 0.935", "O -1.720 -2.147 -0.214", "H 2.181 1.129 0.040", "H 2.451 -2.700 -2.007", "H 0.398 -0.721 1.537", "H 0.949 0.297 -2.926", "H -0.152 -0.855 -2.509", "H -0.740 -2.005 -0.061", "H -1.526 2.461 -1.112", "H 0.217 -0.414 3.226", "H 0.520 0.855 2.152", "H -0.109 0.580 -1.669", "H -3.458 0.252 1.066", "H 0.372 2.274 0.345", "H 1.489 3.154 1.010", "H -1.651 1.278 -0.091", "H -0.971 0.083 2.128", "H -1.940 -2.965 0.256", "H -2.355 -0.728 0.519"], "saddle 1": ["O 1.209 -0.119 -2.251", "Si 1.046 -0.618 -0.673", "O 0.842 -2.226 -0.335", "O 1.039 0.471 0.517", "N 2.960 -0.873 -0.623", "O -0.935 -0.474 -0.943", "N -0.832 0.559 2.171", "O 0.568 3.009 -0.205", "O -1.867 -2.614 0.384", "O -1.905 1.962 -0.654", "H 0.384 0.046 -2.728", "H -0.051 -2.542 -0.098", "H 0.110 0.501 1.336", "H 3.268 -1.193 0.300", "H 3.295 -1.563 -1.304", "H -1.481 -1.123 -0.437", "H -1.342 0.441 -0.837", "H -1.655 0.987 1.739", "H -1.098 -0.374 2.497", "H 3.462 -0.001 -0.815", "H -2.107 -2.604 1.324", "H 0.849 2.098 0.086", "H 0.666 3.572 0.578", "H -2.480 -3.237 -0.038", "H -0.579 1.117 2.991", "H -1.072 2.483 -0.512", "H -2.297 2.315 -1.468"], "intermediate 1": ["O -1.832 -1.146 -0.347", "Si -0.228 -1.544 -0.204", "O 0.459 -2.660 -1.221", "O 0.662 -0.922 1.037", "N -0.747 -2.998 0.947", "O 0.234 -0.154 -1.399", "N -2.218 1.863 1.372", "O -0.331 2.200 -0.479", "O 2.056 1.462 0.647", "O 2.824 0.150 -1.631", "H -2.065 -0.432 -0.957", "H 0.827 -2.342 -2.057", "H 1.174 -0.092 0.911", "H 0.063 -3.535 1.272", "H -1.373 -3.661 0.479", "H -0.047 0.782 -1.111", "H 1.220 -0.075 -1.607", "H -2.529 2.710 1.854", "H -1.238 -2.670 1.785", "H -1.850 1.233 2.090", "H -3.055 1.415 0.992", "H -1.085 2.122 0.216", "H -0.578 2.909 -1.092", "H 2.429 1.976 1.379", "H 1.279 1.968 0.313", "H 2.824 0.723 -0.830", "H 3.126 0.717 -2.358"], "saddle 2": ["O -1.840 -1.142 -0.285", "Si -0.223 -1.526 -0.208", "O 0.435 -2.645 -1.250", "O 0.694 -0.952 1.044", "N -0.720 -3.014 0.931", "O 0.192 -0.135 -1.348", "N -2.148 1.889 1.269", "O -0.333 2.087 -0.444", "O 2.048 1.476 0.664", "O 2.826 0.171 -1.624", "H -2.086 -0.414 -0.873", "H 0.780 -2.311 -2.090", "H 1.194 -0.114 0.929", "H 0.097 -3.556 1.228", "H -1.355 -3.668 0.462", "H -0.084 0.869 -0.999", "H 1.162 -0.064 -1.584", "H -2.366 2.779 1.726", "H -1.194 -2.703 1.785", "H -1.845 1.231 1.993", "H -3.014 1.524 0.863", "H -1.240 2.021 0.379", "H -0.546 2.757 -1.111", "H 2.393 2.019 1.387", "H 1.237 1.932 0.322", "H 2.810 0.740 -0.820", "H 3.126 0.748 -2.343"], "intermediate 2": ["O -0.960 -0.591 -1.615", "Si 0.285 -1.379 -0.819", "O 1.004 -2.746 -1.472", "O 0.529 -1.070 0.811", "N -1.127 -2.630 -0.209", "O 1.471 -0.243 -1.427", "N -1.673 2.085 0.197", "O 1.030 2.260 -0.582", "O 2.070 1.045 1.679", "O -1.648 -0.001 2.087", "H -0.671 0.167 -2.143", "H 1.798 -2.570 -1.996", "H 1.177 -0.363 1.047", "H -1.573 -3.115 -0.992", "H -1.871 -2.152 0.307", "H 1.219 1.386 -1.023", "H 2.388 -0.417 -1.170", "H -2.247 1.782 -0.597", "H -0.753 -3.353 0.412", "H -2.046 2.968 0.561", "H -1.703 1.350 0.947", "H -0.685 2.220 -0.122", "H 1.374 2.948 -1.171", "H 1.834 1.657 0.946", "H 3.034 0.951 1.627", "H -1.411 0.263 2.989", "H -0.845 -0.451 1.727"], "saddle 3": ["O -2.451 0.571 0.349", "Si -1.115 0.077 1.263", "O -0.816 -1.259 0.366", "O -0.146 1.410 1.000", "N 0.777 -0.691 2.540", "O 2.555 -0.302 -1.847", "N -1.859 0.412 -2.356", "O -1.884 -0.017 2.722", "O 0.613 1.633 -1.648", "O 1.709 -2.153 -0.029", "H -0.923 0.870 -2.319", "H 0.101 -1.624 0.293", "H 0.668 1.478 1.520", "H 0.563 -1.599 2.960", "H 1.088 -0.084 3.303", "H 3.412 0.087 -1.614", "H 1.910 0.444 -1.793", "H 1.586 -0.848 1.933", "H -1.760 -0.561 -2.662", "H -2.472 0.912 -3.008", "H -2.251 0.445 -1.383", "H -2.933 1.345 0.671", "H -1.361 -0.229 3.507", "H 0.819 2.541 -1.916", "H 0.370 1.679 -0.692", "H 1.742 -3.022 -0.456", "H 2.057 -1.515 -0.705"], "the products' complex": ["O -1.145 -1.284 1.648", "Si 0.345 -1.308 0.926", "O 1.442 -0.589 1.934", "O 0.319 -0.651 -0.533", "N 0.910 -2.014 -2.688", "O 0.816 2.135 1.777", "N -1.945 0.725 -1.019", "O 0.780 -2.895 0.805", "O 1.393 1.765 -0.845", "O -1.834 1.426 1.763", "H -1.509 -0.386 1.816", "H 1.337 0.384 2.030", "H -2.408 1.868 2.406", "H 0.862 -1.404 -3.512", "H 1.857 -2.403 -2.621", "H -2.129 1.148 -0.090", "H 1.090 2.175 0.823", "H -2.743 0.146 -1.300", "H 0.668 -1.451 -1.784", "H -1.063 0.129 -0.921", "H -1.804 1.462 -1.717", "H 0.805 -3.425 1.614", "H -0.937 1.828 1.868", "H 0.246 -2.786 -2.810", "H 2.343 1.695 -1.020", "H 1.066 0.822 -0.768", "H 1.237 2.888 2.218"], "saddle 4": ["O 1.186 1.596 -1.573", "Si 1.046 0.008 -1.123", "O 0.519 -1.056 -2.280", "O 1.126 -0.424 0.401", "N 2.863 -0.321 -1.605", "O -1.134 0.467 -0.924", "N -0.266 0.693 2.330", "O -1.586 2.689 0.667", "O -2.324 -1.561 0.408", "O 0.029 -2.688 1.168", "H 0.390 2.145 -1.567", "H -0.436 -1.089 -2.430", "H 0.324 0.231 1.540", "H 3.508 0.238 -1.036", "H 3.117 -1.302 -1.453", "H 0.342 -3.416 0.613", "H -1.606 -0.273 -0.453", "H -0.934 0.016 2.712", "H 0.339 1.024 3.087", "H 3.072 -0.108 -2.587", "H -1.530 -2.090 0.682", "H -1.088 3.490 0.437", "H -2.503 2.984 0.782", "H -1.342 1.277 -0.402", "H -0.785 1.491 1.925", "H 0.518 -1.870 0.842", "H -2.843 -2.150 -0.160"], "intermediate 3": ["O 1.163 1.611 -1.577", "Si 0.951 0.028 -1.102", "O 0.488 -1.078 -2.260", "O 1.106 -0.411 0.423", "N 2.794 -0.312 -1.586", "O -1.039 0.458 -0.903", "N -0.209 0.705 2.382", "O -1.575 2.632 0.648", "O -2.311 -1.539 0.299", "O -0.008 -2.666 1.177", "H 0.387 2.186 -1.608", "H -0.461 -1.147 -2.435", "H 0.357 0.235 1.568", "H 3.437 0.253 -1.022", "H 3.046 -1.291 -1.421", "H 0.331 -3.400 0.644", "H -1.554 -0.289 -0.472", "H -0.850 0.028 2.807", "H 0.422 1.062 3.106", "H 3.005 -0.111 -2.570", "H -1.539 -2.078 0.618", "H -1.109 3.450 0.413", "H -2.510 2.882 0.716", "H -1.261 1.269 -0.378", "H -0.757 1.487 1.985", "H 0.491 -1.849 0.860", "H -2.796 -2.114 -0.312"], "saddle 5": ["O 1.342 1.737 -1.114", "Si 1.092 0.236 -0.439", "O 1.047 -1.088 -1.454", "O 0.918 0.032 1.152", "N 3.019 0.024 -0.376", "O -0.820 0.508 -0.658", "N -0.880 1.144 2.482", "O -1.692 0.910 -3.134", "O -2.270 -1.321 0.560", "O -0.128 -2.321 1.922", "H 0.559 2.284 -1.267", "H 0.172 -1.371 -1.754", "H 0.023 0.599 1.796", "H 3.285 -0.886 0.011", "H 3.466 0.097 -1.296", "H 0.380 -1.512 1.639", "H -1.162 0.666 -1.586", "H -1.025 2.117 2.199", "H -1.767 0.648 2.359", "H 3.451 0.735 0.221", "H -2.663 -1.963 -0.051", "H -2.087 1.787 -3.260", "H -0.959 0.877 -3.769", "H -1.411 -0.185 -0.224", "H -0.651 1.138 3.480", "H 0.327 -3.069 1.506", "H -1.568 -1.819 1.054"]}, "notes_on_the_results": {"doubts": ["For saddle 5: a further imaginary mode of 111i cm⁻¹ remained, though it was pushed along that mode and relaxed again."]}, "run_times": ["search by a learned potential (OrbMol-v2) plus a model of solvation (27 atoms): 1,357 s on 32 vCPUs (Intel Xeon).", "convergence of saddles, with the descents to their ends, by B3LYP-D4 in C-PCM water, in PySCF, 7 runs (27 atoms): 210 to 592 s each on 8 vCPUs (AMD EPYC).", "relaxation of the lowest candidates by B3LYP-D4 in C-PCM water, in PySCF, 6 runs (27 atoms): 45 to 449 s each on 8 vCPUs (AMD EPYC, Intel Xeon).", "vibrations by B3LYP-D4 in C-PCM water, in PySCF, 10 runs (27 atoms): 587 to 896 s each on 16 vCPUs (AMD EPYC, Intel Xeon).", "def2-TZVPD single points in PySCF, in four functionals in SMD water, and in ωB97M-V also in C-PCM and a vacuum, 17 runs (3 to 27 atoms): 14 to 1,294 s each on 4 vCPUs (AMD EPYC, Intel Xeon).", "search by a learned potential (OrbMol-v2) plus a model of solvation, 4 runs (3 to 10 atoms): 10 to 237 s each on 4 vCPUs (AMD EPYC).", "relaxation of the lowest candidates by B3LYP-D4 in C-PCM water, in PySCF, 5 runs (3 to 17 atoms): 17 to 159 s each on 4 vCPUs (AMD EPYC, Intel Xeon).", "vibrations by B3LYP-D4 in C-PCM water, in PySCF, 5 runs (3 to 17 atoms): 7 to 412 s each on 4 vCPUs (AMD EPYC).", "search by a learned potential (OrbMol-v2) plus a model of solvation (17 atoms): 461 s on 16 vCPUs (Intel Xeon)."]}